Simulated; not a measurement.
{"formula": "Ca4Ti3SnSi4O20", "space_group": "P-1", "property": "electronic permittivity and Born charges", "method": {"name": "HSE06 perturbation theory, with the ions held, on the structure from r²SCAN", "program": "dft", "known_error": "In our tests of HSE06 on 19 crystals without moments, the electronic permittivity was typically 2% from the measured one, and at worst 35% too low."}, "notes": ["The indices and the reflectance, at normal incidence, hold well below the gap and above the vibrations, and the polarisability is by Clausius and Mossotti's relation. A single permittivity is a mean over directions, and the single index and the reflectance follow from the mean electronic permittivity. The principal indices are listed lowest first, and the birefringence is their spread.", "Tensors have x along a and y in the plane of a and b, and a Born tensor is that of the atom at its site's listed position, with a row for each direction of the field. An element's sites are numbered in the structure's order.", "The structure's stability wasn't tested in HSE06.", "The values leave out spin–orbit coupling.", "The remaining notes are on the crystal's structure and ground state.", "In a wide-gap oxide of Ti, V, Nb, Ta, Mo or W, the gap in r²SCAN is typically 0 to 15% below the measured edge of absorption, by our tests."], "structure": {"cell": {"a": 5.46, "b": 5.493, "c": 13.005, "alpha": 92.21, "beta": 92.6, "gamma": 105.9}, "sites": [["Ca", "2i", 0.0366, 0.7052, 0.3649], ["Ca", "2i", 0.4607, 0.8037, 0.1268], ["Ti", "1a", 0, 0, 0], ["Ti", "2i", 0.247, 0.2538, 0.2472], ["Sn", "1h", 0.5, 0.5, 0.5], ["Si", "2i", 0.1955, 0.5544, 0.8776], ["Si", "2i", 0.3055, 0.9402, 0.6282], ["O", "2i", 0.0811, 0.5077, 0.1875], ["O", "2i", 0.0941, 0.9534, 0.712], ["O", "2i", 0.1953, 0.055, 0.1243], ["O", "2i", 0.2078, 0.33, 0.9547], ["O", "2i", 0.2369, 0.6677, 0.5626], ["O", "2i", 0.2544, 0.8259, 0.9439], ["O", "2i", 0.2846, 0.1578, 0.549], ["O", "2i", 0.291, 0.4467, 0.3695], ["O", "2i", 0.414, 0.546, 0.7965], ["O", "2i", 0.415, 1.0003, 0.3092]], "relaxed_in": "r²SCAN", "starting_structure": "a calculated one from the Materials Project"}, "values": {"electronic_permittivity": 3.58, "refractive_index": 1.89, "principal_refractive_indices": [1.844, 1.868, 1.963], "birefringence": 0.119, "reflectance_below_the_gap": 0.095, "electronic_polarisability_Å3_per_formula_unit": 41.3, "electronic_permittivity_tensor": [[3.48, -0.01, 0.04], [-0.01, 3.46, 0.14], [0.04, 0.14, 3.8]], "born_charges_e": [{"site": "Ca1", "mean": 2.5, "tensor": [[2.52, -0.13, -0.09], [-0.22, 2.66, -0.05], [-0.24, -0.02, 2.33]]}, {"site": "Ca2", "mean": 2.41, "tensor": [[2.64, -0.11, -0.11], [-0.1, 2.55, -0.11], [-0.08, -0.11, 2.03]]}, {"site": "Ti1", "mean": 5.73, "tensor": [[4.8, 0.07, 0.71], [0.61, 5.37, 0.89], [1.28, -0.1, 7.01]]}, {"site": "Ti2", "mean": 5.59, "tensor": [[5.13, 0.39, 0.36], [0.09, 4.95, 0.97], [-0.53, 1.02, 6.68]]}, {"site": "Sn", "mean": 4.68, "tensor": [[3.89, -0.04, 0.18], [0.25, 4.33, 0.6], [0.36, -0.11, 5.82]]}, {"site": "Si1", "mean": 3.52, "tensor": [[3.74, -0.29, -0.53], [-0.32, 3.65, -0.64], [0.15, 0.15, 3.17]]}, {"site": "Si2", "mean": 3.48, "tensor": [[3.7, -0.22, -0.27], [-0.24, 3.23, -0.46], [0.21, 0.19, 3.52]]}, {"site": "O1", "mean": -2.11, "tensor": [[-2.55, 0.4, -0.6], [0.36, -1.97, 0.35], [-0.6, 0.25, -1.81]]}, {"site": "O2", "mean": -2.2, "tensor": [[-2.87, -0.54, 0.77], [-0.46, -1.84, 0.41], [0.8, 0.34, -1.9]]}, {"site": "O3", "mean": -2.94, "tensor": [[-1.9, 0.03, -0.99], [-0.03, -1.94, -1.5], [-1.02, -1.38, -4.98]]}, {"site": "O4", "mean": -2.24, "tensor": [[-1.71, -0.19, 0.3], [-0.23, -3.25, 0.97], [0.11, 0.78, -1.76]]}, {"site": "O5", "mean": -2.05, "tensor": [[-1.82, 0.27, 0.28], [0.23, -2.19, -0.46], [0.28, -0.53, -2.15]]}, {"site": "O6", "mean": -2.11, "tensor": [[-2.18, 0.48, 0.51], [0.52, -2.34, -0.52], [0.39, -0.53, -1.81]]}, {"site": "O7", "mean": -2.11, "tensor": [[-1.67, -0.01, 0.15], [0.07, -2.53, 0.68], [-0.02, 0.65, -2.12]]}, {"site": "O8", "mean": -2.54, "tensor": [[-1.67, 0.12, -0.42], [0.19, -2.02, -1.18], [-0.2, -1.25, -3.94]]}, {"site": "O9", "mean": -2.24, "tensor": [[-3.06, -0.6, 0.88], [-0.55, -1.91, 0.5], [0.64, 0.27, -1.75]]}, {"site": "O10", "mean": -2.16, "tensor": [[-2.65, 0.37, -0.68], [0.26, -1.91, 0.31], [-0.7, 0.28, -1.93]]}]}, "ground_state": {"method": "r²SCAN", "program": "dft", "energy_above_hull_meV_per_atom": 1, "magnetic_order": "none"}, "run_times": {"this_property": ["HSE06 single point (32 atoms, 9 k-points): 23 s on 16 vCPUs (Intel Xeon).", "HSE06 DFPT permittivity and Born charges with their ground state (32 atoms, 9 k-points, further k-points of its own for the field's response): 3.0 min on 16 vCPUs (Intel Xeon).", "Together these used 55 vCPU-minutes."]}}